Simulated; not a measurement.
{"what": "Modifying a surface, as before an etch: O replaced by 2 Br, on bare monoclinic WO₃(001)", "coverage": "3 exchanges in the cell, which is 2.8 per nm², or 3/2 for each (1×1) cell of the unreconstructed face", "series": "The coverage changes, through 1, 2, 3, 4 and 6 in the cell.", "method": "Plane-wave PAW DFT in our DFT code, with a smooth cutoff centred on 570 eV, a Γ-centred 2×2 mesh, a dipole correction, and Gaussian smearing of 0.02 eV, extrapolated to zero. Slabs and gases were relaxed in r²SCAN+rVV10. RPBE, rev-vdW-DF2 and HSE06 are single points on the r²SCAN+rVV10 structures and lattice, and of those only rev-vdW-DF2 has dispersion. The cell keeps the untreated lattice, so a modified layer can be strained. Energies have no zero-point, thermal or spin–orbit terms, and none is a barrier. Each slab's energy had a search for lower electronic states, spin-polarised ones included (a lighter one in HSE06). Each gas is the lowest of a few shapes, in each functional's own lowest spin, which needn't be the measured ground state.", "starting_surface": "W₃₂O₉₆, over 108.5 Å². The slab was cut from the bulk crystal, with 4 layers of octahedra, of which the lowest 2 are held. Half of the outer W keep their upright O. Its back is bare and relaxed. The crystal's relaxed lattice is up to 2.5% from the measured one (Acta Cryst. B 25, 1420), and the slab's W planes lie 3 to 4% further apart than in that relaxed crystal.", "search": "Basin hopping with short anneals, on the learned potentials PET-MAD-XS and PET-MAD-S (1.6), which have no spin, tried 5,833 structures, with the added atoms on the surface, in its bonds and beneath it. The lowest structures with other added elements were also tried here, first on a learned potential. The surface's own atoms could move, but none was added or lost beyond the exchange, which fixes only the net composition. A structure didn't count if a molecule had come off, if two like added atoms had bonded, if one lay among the held atoms, or if it stood over 6 Å above the starting top. DFT calculated 17 of them and relaxed 10, with PET-MAD-S choosing the optimiser's steps. The lowest in this cell needn't be the real surface's form, nor one that it can reach.", "known_errors": "This surface's values haven't been checked against measurements. On elemental metals, r²SCAN+rVV10 overbound 14 measured adatoms by a mean 12% of their bonds (0.41 eV), and RPBE erred by 5%. Against nine measured enthalpies of reactions among main-group gases, the bare electronic energies were off by a mean 2% (0.16 eV) in r²SCAN+rVV10, 8% in RPBE, 5% in rev-vdW-DF2 and 2% in HSE06. Against four of tungsten's fluorides, which also lack spin–orbit coupling, r²SCAN+rVV10 overbound by a mean 7% (0.9 eV). Removal energies haven't been checked against measurements, and aren't etch rates. They can jump by several eV between coverages, with how well the hole heals. Of about 1,600 whose remaining atoms another calculation also reached, a fifth were over 10% lower with the rest in its lowest known form. RPBE's removal energies can be far below the others'. In one test each on Si, TiN and HfO₂, relaxing the slabs in RPBE at its own volume raised them by 1, 5 and 19% (up to 0.65 eV), which closed under a fifth of that difference. A second search, twice as hard and from another seed, ended over 0.05 eV a cell above or below the first in 3 of 78 plain overlayers, and in 33 of 76 rebuilt layers. Those 33 differed by a median 3% of the mean reaction energy (0.04 eV), and four by over 10%. On the same structures and one k-point, VASP differed from our DFT code by a mean 0.7% in both 173 reaction energies (0.01 eV) and 100 removal energies (0.03 eV).", "doubts": ["Some of these results are doubtful; see the notes after them."], "lowest_structure_in_r²SCAN+rVV10": "The added atoms lie on the surface, and break none of its back bonds.", "reaction_energies_eV (negative is downhill)": [{"reaction": "O(surface) + 2 HBr(g) → 2 Br(surface) + H₂O(g)", "mean_from_the_starting_surface": {"r²SCAN+rVV10": -0.78, "RPBE": 0.35, "rev-vdW-DF2": -0.64, "HSE06": -0.18}, "methods_on_its_sign": "they disagree, though the two with dispersion agree", "mean_from_2_to_3_in_the_cell": {"r²SCAN+rVV10": -0.81, "RPBE": 0.39, "rev-vdW-DF2": -0.7, "HSE06": -0.18}}, {"reaction": "O(surface) + Br₂(g) → 2 Br(surface) + 1/2 O₂(g)", "mean_from_the_starting_surface": {"r²SCAN+rVV10": 0.66, "RPBE": 1.76, "rev-vdW-DF2": 0.9, "HSE06": 1.35}, "methods_on_its_sign": "they agree"}], "taking_off_an_atom": {"about": "The energy to take one atom of the surface into the gas, alone or with ligands from within 5 Å. PET-MAD-S ranked up to 12 unlike atoms that have enough within that reach, mostly with only their own and the nearest others, and DFT relaxed what the easiest of those left behind. That had no further search, so each value is an upper bound on its reaction's energy in this cell. A lone atom was taken from a modified site. Bonds and moves are net changes, since a like atom can drop into the hole. Only these products were tried.", "from_this_surface": [{"leaves_as": "WO₂Br₂(g)", "its_unpaired_electrons_in_r²SCAN+rVV10": 0, "energy_eV": {"r²SCAN+rVV10": 3.7, "RPBE": 0.45, "rev-vdW-DF2": 3.21, "HSE06": 2.04}, "methods_on_the_sign": "they agree", "bonds_cut": {"W–O": 5, "W–Br": 1}, "its_ligands": "It had 3 of its 4 ligands, and took 1 from other atoms.", "atoms_tried": 8, "largest_move_of_the_rest_Å": 2.1}]}, "the_modified_layer": {"about": "All in r²SCAN+rVV10, as means over each group. For the surface's own atoms, two numbers are the values before and after the modification. Bonds are judged by distance. A back bond joins two of the starting surface's atoms, other than H and terminal groups, and counts as broken once it's 25% longer or another atom has gone into it. ICOHP (more negative for a stronger covalent bond, and not a bond energy) and the bond order ICOBI come from our DFT code's own, still provisional projection, and compare only between bonds of the same elements. Bader's charges are left out where their basins are in doubt. Löwdin's depend on the projection, and show only trends.", "added_atoms": [{"atoms": "6 Br, bonded to 1 W", "height_over_those_Å": 2.46, "Bader_charge_e": -0.39, "Löwdin_charge_e": -0.19, "Br–W": {"length_Å": 2.477, "range_Å": [2.37, 2.58], "ICOHP_eV": -4.42, "ICOBI": 0.86}}], "lowest_and_highest_added_atom_over_the_starting_top_Å": [0.18, 0.41], "mean_distance_to_the_nearest_like_added_atom_Å": {"Br": 3.49}, "the_surface's_atoms": [{"atoms": "6 W, bonded to 1 Br of the added atoms", "rise_Å": -0.13, "Bader_charge_e": [3.12, 3.02], "change_of_Löwdin_charge_e": -0.16, "back_bonds_an_atom": {"before": 5.0, "kept": 5.0}, "kept_back_bonds": {"to": "O", "length_Å": [1.929, 1.908], "ICOHP_eV": [-6.62, -6.83], "ICOBI": [0.837, 0.87]}}], "broken_back_bonds_in_the_cell": 0}, "levels_eV": {"about": "The edges are the highest filled and lowest empty levels on the mesh, from the vacuum over the top face. The whole slab's are often states of its untreated back, so the upper half's take only levels with a third or more of their weight above about the starting slab's middle, and can jump by 1 eV or more as a level crosses that share. They are a thin slab's, which may be surface states, and aren't the bulk's ionisation energy or electron affinity.", "edges": {"r²SCAN+rVV10": {"before": {"whole_slab": [-8.25, -6.91], "upper_half": [-8.25, -6.83]}, "after": "little or no gap, with the Fermi level at -7.13"}, "HSE06": {"before": {"whole_slab": [-9.0, -6.79], "upper_half": [-9.0, -6.71]}, "after": {"whole_slab": [-7.63, -7.0], "upper_half": [-7.63, -6.29]}}}, "rise_of_the_vacuum_level_over_the_held_atoms'_potential": {"r²SCAN+rVV10": 0.16, "RPBE": 0.05, "rev-vdW-DF2": -0.08, "HSE06": 0.2}}, "other_structures": {"others_that_r²SCAN+rVV10_relaxed_to_within_0.01_to_0.2_eV_a_cell": 5, "some_with_other_sites_or_bonds (which needn't be the next lowest)": [{"r²SCAN+rVV10_energy_above_this_one_eV_a_cell": 0.99, "added_atoms": "6 Br bonded to 1 W. Broken bonds of the surface's own: 1."}]}, "structure": {"about": "Relaxed in r²SCAN+rVV10, in Cartesian Å, and without its 100 deepest atoms.", "cell": [[10.416, 0.0, 0.0], [-0.042, 10.416, 0.0], [0.0, 0.0, 35.0]], "added": ["Br 1.77 8.53 18.25", "Br 1.54 3.36 18.24", "Br 6.65 8.58 18.20", "Br 9.64 6.14 18.07", "Br 9.46 1.05 18.03", "Br 4.45 0.94 18.03"], "others": ["O 7.00 3.31 17.71", "O 5.27 4.71 16.10", "W 6.84 3.67 16.07", "O 2.77 5.13 15.95", "W 1.86 3.54 15.90", "W 1.63 8.86 15.89", "O 7.96 5.10 15.86", "O 0.13 9.80 15.85", "W 7.04 8.74 15.85", "O 2.76 10.26 15.83", "O 7.91 10.30 15.82", "O 8.48 7.69 15.80", "O 3.28 2.48 15.79", "O 3.25 7.63 15.58", "O 0.20 4.54 15.54", "O 0.66 7.21 15.53", "O 0.68 2.03 15.53", "W 9.62 6.06 15.49", "O 5.37 9.74 15.48", "W 9.51 1.12 15.47", "O 5.86 2.05 15.47", "O 5.86 7.16 15.46", "O 8.41 2.53 15.46", "W 4.47 0.87 15.46", "W 4.32 6.19 15.33"]}, "notes_on_the_results": {"doubts": ["It has little or no gap in r²SCAN+rVV10, and the mesh was chosen for a slab with one."]}, "run_times": ["r²SCAN+rVV10 relaxation of the starting surface in our DFT code, with other functionals' single points (128 atoms): 674 s on 16 vCPUs (AMD EPYC).", "r²SCAN+rVV10 relaxations of a gas in our DFT code, with other functionals' single points, 5 runs (2 to 5 atoms): 143 to 800 s each on 8 vCPUs (AMD EPYC, AMD EPYC 9755).", "relaxations with the treatment undone, on the learned potential PET-MAD-S (1.6): 125 s on 16 vCPUs (Intel Xeon 6975P-C).", "HSE06 single points in our DFT code, from r²SCAN+rVV10's states, 2 runs (128 to 131 atoms): 51 to 93 s each on one H100.", "basin hopping on the learned potentials PET-MAD-XS and PET-MAD-S (1.6), 2 runs (131 atoms): 1,673 to 1,869 s each on 16 vCPUs (AMD EPYC, Intel Xeon).", "r²SCAN+rVV10 relaxations of a coverage's candidates in our DFT code, with other functionals' single points, 2 runs (131 atoms): 3,457 to 6,692 s each on 16 vCPUs (AMD EPYC, AMD EPYC 9755).", "relaxations with a learned potential, and not DFT (131 atoms): 2 s on one shared H100.", "r²SCAN+rVV10 relaxations of the surfaces that products leave behind, in our DFT code, with other functionals' single points (126 atoms): 2,178 s on 16 vCPUs (AMD EPYC)."]}